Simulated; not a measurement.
{"formula": "CsEuCl3", "space_group": "Pm-3m", "property": "Bader charges", "method": {"name": "r²SCAN+rVV10, with Bader's analysis of the density", "program": "our DFT code", "known_error": "In our tests on over 100 crystals, our DFT code's and VASP's mean charges of an element differed by 0.01 e in the median, and by about 0.3 e at most, in perchlorates, where our DFT code's match a calculation with all the electrons."}, "notes": ["A Bader charge is not an oxidation state: in a salt it's usually smaller, and in an alloy it also counts how the atoms share the space.", "Our own script averages the atoms' charges, and gives any maximum of the density on a bond between two like atoms of a non-metal or metalloid to those atoms.", "The remaining notes are on the crystal's structure and ground state.", "A real form can lie above another if it is made at high pressure or temperature. DFT can also misrank two forms, as r²SCAN puts rutile above anatase, and hcp Co above bcc.", "r²SCAN can make the volume of a compound of divalent Eu 5% too small.", "r²SCAN puts europium's filled 4f states too high, so the real gap may be much wider than r²SCAN's.", "r²SCAN+rVV10 can choose the wrong magnetic order, or give one to a crystal that really has none."], "caution": "The crystal's structure or ground state is in some doubt; see the notes after the results.", "values": {"mean_charges_e": {"Cs": 0.9, "Eu": 1.57, "Cl": -0.82}, "mean_basin_volumes_Å3": {"Cs": 42.8, "Eu": 19.4, "Cl": 36.7}}, "structure": {"cell": {"a": 5.58}, "sites": [["Cs", "1a", 0, 0, 0], ["Eu", "1b", 0.5, 0.5, 0.5], ["Cl", "3c", 0, 0.5, 0.5]], "relaxed_in": "r²SCAN+rVV10", "starting_structure": "a calculated one from the Materials Project"}, "ground_state": {"method": "r²SCAN+rVV10", "program": "our DFT code", "energy_above_hull_meV_per_atom": 17, "magnetic_order": "ferromagnetic"}, "notes_on_the_results": {"notes": ["The remaining notes are on the crystal's structure and ground state.", "Another structure of this formula, one from the Materials Project in space group Pnma, lies 13 meV per atom below the crystal."]}, "run_times": {"this_property": ["Our DFT code, r²SCAN+rVV10 single point with Bader charges (5 atoms, 256 k-points, spin-polarised): 25 s on 4 vCPUs (AMD EPYC)."]}}